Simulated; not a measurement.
{"formula": "Ce3Si2S8Cl", "space_group": "C2/c", "property": "lattice thermal conductivity", "of": {"temperature_K": 600}, "method": {"name": "the phonons' Boltzmann equation by relaxation times, with three-phonon and isotope scattering but none by spins, and wave-like tunnelling between branches, on forces from r²SCAN", "program": "The DFT code and phono3py 4.13, with our own scripts for the force constants", "known_error": "In our tests near 300 K, some in PBEsol, crystals that were too anharmonic for this method or had imaginary modes came out at 0.3 to 4 times the measured value."}, "notes": ["The forces are those of the antiferromagnetic state that was calculated, at 0 K. Heat that the spins carry is left out, and so is their scattering of phonons. That scattering would lower the lattice's part, above all where the spins are disordered. In our test at 300 K, MnF₂, MnO and MnTe, and NiO and Fe₂O₃ with a U, came out at 0.7 to 1.4 times their measured conductivities, but Cr₂O₃ at 3.4 times.", "An element's sites are numbered in the order in which the structure lists them.", "Wavevectors q are in the reciprocal axes of the conventional cell.", "The remaining notes are on the crystal's structure and ground state.", "r²SCAN leaves the 4f electron of trivalent Ce at the Fermi level, which can make an insulator a metal. A partly filled 4f shell has several states in r²SCAN, and a calculation can end in one that is up to 0.1 eV per atom above the lowest.", "r²SCAN can choose the wrong magnetic order, or give one to a crystal that really has none."], "caution": "Some of these results are doubtful; see the notes after them.", "values": {"conductivity_W_per_m_K": null}, "structure": {"cell": {"a": 15.672, "b": 7.73, "c": 11.06, "beta": 96.5}, "sites": [["Ce", "4e", 0, 0.1177, 0.25], ["Ce", "8f", 0.1931, 0.3786, 0.6869], ["Si", "8f", 0.1606, 0.0309, 0.0312], ["S", "8f", 0.0656, 0.1555, 0.5549], ["S", "8f", 0.1465, 0.2487, 0.1419], ["S", "8f", 0.1485, 0.0884, 0.8431], ["S", "8f", 0.2155, 0.4264, 0.4155], ["Cl", "4e", 0, 0.4955, 0.25]], "relaxed_in": "r²SCAN", "starting_structure": "a measured one from the Crystallography Open Database"}, "ground_state": {"method": "r²SCAN", "program": "dft", "energy_above_hull_meV_per_atom": 0, "magnetic_order": "antiferromagnetic", "kind_of_order_is_decided_in_this_method": false}, "notes_on_the_results": {"notes": ["The conductivity isn't settled, since the fitted force constants give imaginary phonons, among them one of 19i cm⁻¹ at the zone-boundary point q = (1, 0, 0) (in the Brillouin zone of C2/c), with 56% of its kinetic energy on Ce (54% on Ce2), 23% on S (11% on S4) and 17% on Cl, so the crystal may be unstable at 0 K in this method, though the error from the fit or the k-points can be as large in a soft mode.", "With the imaginary modes simply left out, phono3py gives 0.42 W/(m K) at 600 K, as a mean over directions, with principal values from 0.38 to 0.44. That is by relaxation times and tunnelling, and without four-phonon scattering. It may be far off, and counts as no value. In our test in DFT, five real crystals with modes of up to 110i cm⁻¹ came out at 0.3 to 1.9 times their measured conductivities.", "Its stability wasn't tested further by a spectrum from frozen waves.", "The remaining notes are on the crystal's structure and ground state.", "The magnetic order is undecided, since the lowest states are too close to rank with confidence.", "Beside the open 4f shell of trivalent Ce, the gap in r²SCAN usually opens at the 4f levels, and one of this size was typically a third of HSE06's in our tests."]}, "run_times": {"this_property": ["Drawing of randomly displaced supercells: 2 s on 4 vCPUs (AMD EPYC).", "r²SCAN single point, 74 runs (spin-polarised): from 2.1 min (112 atoms, 3 k-points) to 14 min (140 atoms, 2×2×2 k-mesh) on 16 vCPUs (AMD EPYC), summing to 6.4 h.", "PBEsol+U single point, 2 runs (28 atoms, spin-polarised): 3.8 min (72 k-points) and 4.7 min (18 k-points) on 16 vCPUs (AMD EPYC).", "PBEsol+U single point (28 atoms, 18 k-points, spin-polarised): 3.1 min on 4 vCPUs (Intel Xeon).", "PBEsol+U search for the lowest filling of the orbitals (28 atoms, 9 k-points, spin-polarised, light settings): 14 min on 4 vCPUs (Intel Xeon).", "PBEsol+U relaxation (28 atoms, 18 k-points, spin-polarised, 8 steps): 7.4 min on 16 vCPUs (AMD EPYC).", "PBEsol+U single point with band energies, 4 runs (28 atoms, 72 k-points, spin-polarised): from 2.0 min (bands at 11 k-points) to 2.5 min (bands at 10 k-points) on 16 vCPUs (AMD EPYC), summing to 8.9 min.", "PBEsol+U DFPT permittivity and Born charges with their ground state (28 atoms, 30 k-points, 240-point k-mesh for the field's response in a reduced basis, spin-polarised): 7.8 min on 32 vCPUs (AMD EPYC).", "phono3py, harmonic phonons, after a fit of force constants to given forces (28 atoms, 210 q-points): 5.7 min on 16 vCPUs (Intel Xeon).", "phono3py, phonon Boltzmann transport by relaxation times with three-phonon scattering, after a fit of force constants to given forces (28 atoms, 210 q-points): 12 min on 16 vCPUs (AMD EPYC).", "Together these used 119 vCPU-hours."]}}